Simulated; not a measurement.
{"formula": "Na2C2O4", "space_group": "P2_1/c", "property": "orbital make-up of the electronic states", "method": {"name": "r²SCAN, with Löwdin's projections of the states", "program": "our DFT code", "known_error": "In our tests on 61 crystals, our DFT code and VASP agreed within 0.05 eV on a centre and 1 point on a share nine times in ten, but another choice of orbitals often changes a share by 10 to 60% of itself, and typically moves a centre by 0.1 eV, or by 0.3 for an early metal's d and 0.7 for a metal's p."}, "notes": ["Our DFT code projects the states on free atoms' orbitals, made orthogonal by Löwdin's method, and our own script averages over energy, so counts and shares are approximate.", "A shell's centre is the mean energy of the middle 80% of its filled states, over all its element's atoms, and its marks are the means around their 10% and 90% points. Its count includes its share of the bonds, so a formally empty shell has one too.", "Energies are from the valence-band top, and states are counted down to −12 eV. A shell may have gaps between its marks, so its centre is a mean and needn't be a level. Weight in a distant band can pull a mark far out, and the centre too.", "The shares of the highest filled and the lowest empty state are means over any states that are degenerate with them. Those within 0.3 eV can differ, since a flatter band nearby can outweigh that state.", "The rest of the states lies in shells that aren't named, such as most elements' outer s, or in no orbital, as between the atoms. Most metals' empty p shells aren't projected on, so their neighbours' counts and shares take in part of that weight.", "The remaining notes are on the crystal's structure and ground state.", "The gap in r²SCAN is typically 20 to 30% too narrow, by our tests."], "caution": "Some of these results are doubtful; see the notes after them.", "structure": {"cell": {"a": 3.435, "b": 5.245, "c": 10.347, "beta": 92.44}, "sites": [["Na", "4e", 0.2005, 0.0565, 0.1439], ["C", "4e", 0.3851, 0.0429, 0.4361], ["O", "4e", 0.2752, 0.2292, 0.9301], ["O", "4e", 0.3276, 0.6224, 0.8496]], "relaxed_in": "r²SCAN", "starting_structure": "a measured one from the Crystallography Open Database"}, "values": {"filled_shells": {"C 2p": {"electrons_per_atom": 1.9, "centre_eV": -6.11, "lower_mark_eV": -10.2, "upper_mark_eV": -2.8}, "O 2p": {"electrons_per_atom": 4.8, "centre_eV": -2.93, "lower_mark_eV": -6.5, "upper_mark_eV": -0.2}}, "shares_within_0.3_eV_of_the_valence_band_top_percent": {"O 2p": 90, "C 2p": 5, "the rest": 5}, "shares_within_0.3_eV_of_the_conduction_band_bottom_percent": {"O 2p": 48, "C 2p": 46, "the rest": 7}, "shares_of_the_highest_filled_state_percent": {"O 2p": 88, "C 2p": 6, "the rest": 6}, "shares_of_the_lowest_empty_state_percent": {"O 2p": 46, "C 2p": 44, "the rest": 10}}, "ground_state": {"method": "r²SCAN", "program": "our DFT code", "energy_above_hull_meV_per_atom": 22, "magnetic_order": "none"}, "notes_on_the_results": {"notes": ["What a shell has below the lowest energy that is counted, as in the 2s bands of N, O and F, is left out, so its count can be short. That limit may run through a band here, so the marks and centres of C 2p may depend on it.", "The remaining notes are on the crystal's structure and ground state.", "Learned potentials relaxed some other structures of this formula and put them higher, and DFT didn't calculate them, so one may still be lower."]}, "run_times": {"this_property": ["Our DFT code, r²SCAN single point with density of states (16 atoms, 105 k-points, 1,056-point k-mesh for the density of states): 23 s on 16 vCPUs (AMD EPYC)."]}}